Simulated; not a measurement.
{"formula": "C16H10HgN4S4", "space_group": "C2", "property": "Bader charges", "method": {"name": "r²SCAN+rVV10, with Bader's analysis of the density", "program": "our DFT code", "known_error": "In our tests on over 100 crystals, our DFT code's and VASP's mean charges of an element differed by 0.01 e in the median, and by about 0.3 e at most, in perchlorates, where our DFT code's match a calculation with all the electrons."}, "notes": ["Sites are numbered by element in the order of the structure's list, and are given only where an element's atoms differ by 0.05 e or more.", "A Bader charge is not an oxidation state: in a salt it's usually smaller, and in an alloy it also counts how the atoms share the space.", "Our own script averages the atoms' charges, and gives any maximum of the density on a bond between two like atoms of a non-metal or metalloid to those atoms.", "The values leave out spin–orbit coupling.", "The remaining notes are on the crystal's structure and ground state.", "In a crystal of molecules, the gap in r²SCAN+rVV10 was typically 35 to 45% narrower than by G₀W₀ in our tests."], "values": {"mean_charges_e": {"Hg": 0.66, "C": 0.15, "N": -1.29, "H": 0.07, "S": 0.38}, "charges_of_unlike_sites_e": {"C1": 0.28, "C2": 1.09, "C3": -0.06, "C4": -0.01, "C5": -0.04, "C6": -0.03, "C7": -0.04, "C8": -0.03, "N1": -1.26, "N2": -1.32, "S1": -0.03, "S2": 0.78}, "mean_basin_volumes_Å3": {"Hg": 26.0, "C": 10.1, "N": 15.8, "H": 6.8, "S": 25.8}}, "structure": {"cell": {"a": 22.674, "b": 4.938, "c": 8.011, "beta": 108.87}, "sites": [["Hg", "2a", 0, -0.0099, 0], ["C", "4c", 0.0619, 0.2438, 0.3523], ["C", "4c", 0.1253, 0.5564, 0.3137], ["C", "4c", 0.1306, 0.701, 0.0228], ["C", "4c", 0.1512, 0.7297, 0.2066], ["C", "4c", 0.1528, 0.8728, 0.9196], ["C", "4c", 0.1955, 0.9282, 0.2852], ["C", "4c", 0.1958, 0.0733, -0.0017], ["C", "4c", 0.2176, 0.0987, 0.1812], ["N", "4c", 0.08, 0.3726, 0.2333], ["N", "4c", 0.1432, 0.5774, 0.4872], ["H", "4c", 0.0978, 0.541, 0.9627], ["H", "4c", 0.1369, 0.8498, 0.7774], ["H", "4c", 0.2119, 0.9492, 0.4276], ["H", "4c", 0.2132, 0.2077, 0.9177], ["H", "4c", 0.252, 0.2511, 0.2434], ["S", "4c", 0.0059, 0.9921, 0.3009], ["S", "4c", 0.1026, 0.3598, 0.5619]], "relaxed_in": "r²SCAN+rVV10", "starting_structure": "a measured one from the Crystallography Open Database"}, "ground_state": {"method": "r²SCAN+rVV10", "program": "our DFT code", "energy_above_hull_meV_per_atom": 232, "magnetic_order": "none"}, "run_times": {"this_property": ["Our DFT code, r²SCAN+rVV10 single point with Bader charges (35 atoms, 96 k-points): 29 s on 16 vCPUs (AMD EPYC)."]}}